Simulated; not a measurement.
{"material": "NiP on 3C-SiC(110)", "family": "contacts to silicon carbide", "design": {"semiconductor": "3C-SiC", "face": "(110)", "contact": "NiP"}, "name": "NiP on 3C-SiC(110)", "semiconductor": "3C-SiC", "semiconductor_face": "(110)", "contact": "NiP", "contact_structure": "relaxed from COD 1537574", "contact_space_group": "Pbca", "spin": "none, so any magnetic order is left out", "terminating_element": null, "segregated_element": null, "method": "Periodic cells of alternating semiconductor and contact, each with two interfaces and its own orientation of the contact, which takes the strain. The learned potential PET-MAD chose each cell's endings and arrangement. Our DFT code then relaxed all but the semiconductor's middle in r²SCAN (PAW, 480 eV). A barrier joins r²SCAN's Fermi level to the bulk's HSE06 band edges through the electrostatic potential in that middle, with spin–orbit coupling in the valence edge. It and the interface energy are means of the cell's two interfaces. The interface energy is against the bulk semiconductor and the strained contact, whose strain energy is the learned potential's, at the chemical potentials given, which are in the middle of any range that is left free, and against the pure element for any added atoms. That with no reservoir has each cell at the potentials that favour it least, of those that the two crystals allow. A relaxation has settled once its forces are under 0.12 eV/Å and the next step promises under 0.03 eV, or once they are under 0.35 eV/Å and two steps have gained under 0.03 eV.", "check_against_measurements": {"summary": "This method failed its comparison with measurements on such contacts. Against 8 published barriers of cleanly laid or reacted contacts on bare 6H-SiC, it was 0.39 eV off (root mean square), and 0.18 eV too high on average. Seven more, on oxygen-covered 3C-SiC, were 0.71 eV too low. Over all 15, the difference between two contacts was 0.51 eV off, which is worse than the 0.41 eV of predicting none, and had the right sign in only 12 of 23 pairs that differ by 0.2 eV or more. Most compounds, and interface energies, are unchecked. The calculated gaps are 0.11 to 0.14 eV under the measured ones in Hara's thesis (Kyoto University). So these values are this method's, and aren't known to be a real contact's.", "properties": {}}, "notes": ["with one cell, the barrier is that of the arrangement found, and another search could give a different one", "every interface is clean and at 0 K; the search lets the outer 3 to 4 Å of each crystal mix, which for a reactive metal can take up most or all of the contact, as that may be only 11 Å thick", "the search is short and can miss the lowest arrangement, and the barriers have no image lowering or band bending", "the k-mesh is shifted to leave out the zone's centre, so states at a band's very edge aren't sampled; a negative barrier means that the Fermi level lies in the band, and its size is rough", "VASP supplied the band edges' small steps from the k-mesh to the true extrema, and the spin–orbit shift"], "electron_barrier_eV": 0.35, "hole_barrier_eV": 1.87, "hse06_band_gap_eV": 2.22, "interface_energy_J_per_m2": 1.93, "interface_energy_with_no_reservoir_J_per_m2": 2.07, "values_are": "means over the cells", "cells_without_a_result": 0, "barrier_standard_error_eV": 0.27, "barrier_standard_error_is": "from the 0.27 eV by which such a contact's cells usually scatter", "chemical_potentials_against_the_elements_eV": {"Si": -0.36, "C": -0.36, "Ni": -0.47, "P": -0.47}, "cells": [{"contact_face": "(110)", "contact_strains_percent": [3.5, 2.6], "area_angstrom2": 53.6, "formula": "C52Ni22P24Si52", "electron_barrier_eV": 0.35, "hole_barrier_eV": 1.87, "interface_energy_J_per_m2": 1.93, "k_mesh": [4, 4, 1], "largest_force_eV_per_angstrom": 0.106, "relaxation_settled": true, "thickest_mixed_layer_angstrom": 0.0, "contact_atoms": 46, "contact_atoms_over_3.6_angstrom_from_the_semiconductors": 24, "structure_from_the_learned_potential": {"lattice_angstrom": [[6.157, 0.0, 0.0], [0.0, 8.707, 0.0], [1.984, 2.16, 31.288]], "species": ["Ni", "Ni", "P", "P", "Ni", "Ni", "P", "P", "Ni", "P", "Ni", "Ni", "P", "P", "C", "C", "C", "C", "Si", "Si", "Si", "Si", "Si", "Si", "Si", "C", "C", "C", "Si", "C", "C", "C", "C", "C", "Si", "Si", "Si", "Si", "Si", "C", "Si", "C", "Si", "C", "Si", "C", "Si", "C", "Si", "C", "Si", "C", "Si", "C", "Si", "C", "Si", "C", "Si", "C", "Si", "C", "Si", "C", "Si", "C", "Si", "C", "Si", "C", "Si", "C", "Si", "C", "Si", "C", "Si", "C", "Si", "C", "Si", "C", "Si", "C", "Si", "C", "Si", "C", "Si", "C", "Si", "C", "Si", "C", "Si", "C", "Si", "C", "Si", "C", "Si", "C", "Si", "C", "Si", "Si", "C", "Si", "C", "C", "C", "C", "Si", "Si", "Si", "C", "C", "Si", "P", "P", "P", "P", "Ni", "Ni", "Ni", "P", "Ni", "Ni", "P", "Ni", "Ni", "P", "P", "P", "Ni", "Ni", "P", "P", "Ni", "Ni", "P", "P", "Ni", "Ni", "P", "P", "Ni", "Ni", "P", "P"], "cartesian_positions_angstrom": [[4.189, 4.371, -14.108], [4.08, 0.125, -14.028], [3.277, 2.22, -13.838], [0.102, 0.539, -13.307], [1.487, 7.392, -13.159], [1.006, 2.584, -13.178], [2.691, 5.43, -12.867], [3.474, 7.728, -12.134], [4.825, 5.907, -12.034], [5.53, 3.596, -12.078], [4.394, 1.608, -11.953], [1.565, 4.18, -11.486], [2.267, 2.168, -11.431], [0.529, 6.872, -11.297], [1.295, 5.6, -10.04], [4.721, 1.015, -10.038], [1.689, 1.069, -10.043], [4.519, 5.439, -10.017], [3.213, 8.663, -10.009], [0.104, 0.01, -9.982], [2.996, 4.457, -9.935], [6.005, 4.364, -9.927], [4.629, 2.149, -8.532], [4.613, 6.542, -8.491], [1.563, 2.17, -8.476], [3.072, 3.275, -8.482], [0.004, 3.229, -8.47], [3.071, 7.597, -8.474], [1.514, 6.556, -8.43], [0.007, 7.643, -8.426], [4.606, 1.098, -6.947], [4.628, 5.44, -6.946], [1.543, 5.428, -6.932], [1.539, 1.09, -6.935], [3.077, 0.003, -6.932], [0.001, 4.341, -6.925], [3.091, 4.352, -6.922], [6.147, 0.016, -6.905], [4.621, 6.53, -5.39], [3.08, 3.266, -5.389], [4.614, 2.176, -5.391], [3.079, 7.617, -5.397], [1.539, 6.53, -5.384], [6.156, 3.261, -5.39], [1.542, 2.178, -5.386], [6.157, 7.62, -5.384], [0.0, 0.0, -3.848], [4.618, 5.442, -3.848], [0.0, 4.354, -3.848], [4.618, 1.088, -3.848], [3.079, 0.0, -3.848], [1.539, 5.442, -3.848], [3.079, 4.354, -3.848], [1.539, 1.088, -3.848], [1.539, 2.177, -2.309], [0.0, 7.619, -2.309], [1.539, 6.531, -2.309], [0.0, 3.265, -2.309], [4.618, 2.177, -2.309], [3.079, 7.619, -2.309], [4.618, 6.531, -2.309], [3.079, 3.265, -2.309], [3.079, 4.354, -0.77], [1.539, 1.088, -0.77], [3.079, 0.0, -0.77], [1.539, 5.442, -0.77], [6.157, 4.354, -0.77], [4.618, 1.088, -0.77], [6.157, 0.0, -0.77], [4.618, 5.442, -0.77], [4.618, 6.531, 0.77], [3.079, 3.265, 0.77], [4.618, 2.177, 0.77], [3.079, 7.619, 0.77], [1.539, 6.531, 0.77], [0.0, 3.265, 0.77], [1.539, 2.177, 0.77], [0.0, 7.619, 0.77], [0.0, 0.0, 2.309], [4.618, 5.442, 2.309], [0.0, 4.354, 2.309], [4.618, 1.088, 2.309], [3.079, 0.0, 2.309], [1.539, 5.442, 2.309], [3.079, 4.354, 2.309], [1.539, 1.088, 2.309], [1.539, 2.177, 3.848], [0.0, 7.619, 3.848], [1.539, 6.531, 3.848], [0.0, 3.265, 3.848], [4.618, 2.177, 3.848], [3.079, 7.619, 3.848], [4.618, 6.531, 3.848], [3.079, 3.265, 3.848], [3.082, 4.36, 5.388], [1.549, 1.073, 5.37], [3.082, -0.012, 5.398], [1.536, 5.447, 5.405], [-0.008, 4.362, 5.371], [4.616, 1.077, 5.415], [0.001, -0.002, 5.385], [4.614, 5.452, 5.39], [1.543, 2.183, 6.863], [6.148, 3.238, 6.868], [4.632, 6.535, 6.927], [1.533, 6.54, 6.958], [-0.003, 7.634, 6.936], [4.611, 2.162, 6.967], [3.101, 3.252, 6.927], [3.068, 7.618, 6.972], [1.472, 1.172, 8.433], [1.586, 5.375, 8.429], [6.124, -0.001, 8.489], [0.117, 4.234, 8.417], [2.99, -0.011, 8.543], [4.56, 1.079, 8.561], [4.731, 5.398, 8.467], [3.144, 4.318, 8.479], [1.18, 2.489, 9.698], [4.852, 6.61, 9.856], [1.759, 5.767, 10.23], [4.275, 1.594, 10.363], [0.502, 7.615, 10.358], [3.019, 7.544, 10.539], [2.939, 3.428, 10.565], [5.053, 3.736, 11.239], [6.241, 1.753, 11.457], [6.026, 5.654, 11.584], [1.574, 0.103, 11.776], [3.768, 0.417, 12.301], [3.641, 4.662, 12.678], [2.087, 3.005, 12.695], [4.25, 6.894, 12.424], [1.402, 5.159, 13.232], [5.963, 3.548, 13.249], [6.042, 8.007, 13.233], [5.258, 1.433, 13.65], [2.077, 8.406, 13.984], [2.998, 1.748, 14.372], [3.007, 6.346, 14.374], [4.494, 4.461, 14.702], [5.283, 6.776, 15.062], [0.558, 4.935, 15.292], [0.595, 0.782, 15.299], [1.502, 2.866, 15.715], [4.547, 1.111, 15.98], [3.717, 3.142, 16.37], [3.77, 7.722, 16.397], [2.174, 6.05, 16.475], [1.512, 8.3, 17.041]]}, "structure_relaxed_in_r2scan": {"lattice_angstrom": [[6.157, 0.0, 0.0], [0.0, 8.707, 0.0], [1.974, 2.076, 31.278]], "species": ["Ni", "Ni", "P", "P", "Ni", "Ni", "P", "P", "Ni", "P", "Ni", "Ni", "P", "P", "C", "C", "C", "C", "Si", "Si", "Si", "Si", "Si", "Si", "Si", "C", "C", "C", "Si", "C", "C", "C", "C", "C", "Si", "Si", "Si", "Si", "Si", "C", "Si", "C", "Si", "C", "Si", "C", "Si", "C", "Si", "C", "Si", "C", "Si", "C", "Si", "C", "Si", "C", "Si", "C", "Si", "C", "Si", "C", "Si", "C", "Si", "C", "Si", "C", "Si", "C", "Si", "C", "Si", "C", "Si", "C", "Si", "C", "Si", "C", "Si", "C", "Si", "C", "Si", "C", "Si", "C", "Si", "C", "Si", "C", "Si", "C", "Si", "C", "Si", "C", "Si", "C", "Si", "C", "Si", "Si", "C", "Si", "C", "C", "C", "C", "Si", "Si", "Si", "C", "C", "Si", "P", "P", "P", "P", "Ni", "Ni", "Ni", "P", "Ni", "Ni", "P", "Ni", "Ni", "P", "P", "P", "Ni", "Ni", "P", "P", "Ni", "Ni", "P", "P", "Ni", "Ni", "P", "P", "Ni", "Ni", "P", "P"], "cartesian_positions_angstrom": [[4.217, 4.444, -14.142], [4.052, 0.1, -14.023], [3.29, 2.252, -13.86], [0.09, 0.547, -13.338], [1.455, 7.408, -13.167], [1.01, 2.575, -13.183], [2.671, 5.418, -12.889], [3.418, 7.728, -12.127], [4.791, 5.942, -12.063], [5.54, 3.611, -12.08], [4.392, 1.618, -11.973], [1.568, 4.173, -11.484], [2.269, 2.161, -11.421], [0.512, 6.873, -11.291], [1.292, 5.616, -10.058], [4.713, 0.991, -10.03], [1.687, 1.072, -10.026], [4.524, 5.444, -10.007], [3.198, 8.655, -10.003], [0.104, 0.006, -9.981], [3.011, 4.442, -9.951], [6.011, 4.364, -9.947], [4.633, 2.143, -8.54], [4.614, 6.542, -8.486], [1.567, 2.175, -8.475], [3.079, 3.276, -8.471], [0.009, 3.233, -8.475], [3.068, 7.59, -8.46], [1.514, 6.545, -8.436], [0.011, 7.64, -8.415], [4.607, 1.098, -6.943], [4.632, 5.44, -6.937], [1.545, 5.423, -6.93], [1.541, 1.092, -6.929], [3.077, -0.0, -6.935], [0.003, 4.337, -6.932], [3.095, 4.35, -6.924], [6.149, 0.016, -6.911], [4.623, 6.529, -5.394], [3.081, 3.267, -5.382], [4.614, 2.176, -5.397], [3.08, 7.617, -5.392], [1.54, 6.528, -5.391], [6.157, 3.261, -5.386], [1.542, 2.178, -5.39], [6.158, 7.622, -5.379], [0.0, 0.0, -3.848], [4.618, 5.442, -3.848], [0.0, 4.354, -3.848], [4.618, 1.088, -3.848], [3.079, 0.0, -3.848], [1.539, 5.442, -3.848], [3.079, 4.354, -3.848], [1.539, 1.088, -3.848], [1.539, 2.177, -2.309], [0.0, 7.619, -2.309], [1.539, 6.531, -2.309], [0.0, 3.265, -2.309], [4.618, 2.177, -2.309], [3.079, 7.619, -2.309], [4.618, 6.531, -2.309], [3.079, 3.265, -2.309], [3.079, 4.354, -0.77], [1.539, 1.088, -0.77], [3.079, 0.0, -0.77], [1.539, 5.442, -0.77], [6.157, 4.354, -0.77], [4.618, 1.088, -0.77], [6.157, 0.0, -0.77], [4.618, 5.442, -0.77], [4.618, 6.531, 0.77], [3.079, 3.265, 0.77], [4.618, 2.177, 0.77], [3.079, 7.619, 0.77], [1.539, 6.531, 0.77], [0.0, 3.265, 0.77], [1.539, 2.177, 0.77], [0.0, 7.619, 0.77], [0.0, 0.0, 2.309], [4.618, 5.442, 2.309], [0.0, 4.354, 2.309], [4.618, 1.088, 2.309], [3.079, 0.0, 2.309], [1.539, 5.442, 2.309], [3.079, 4.354, 2.309], [1.539, 1.088, 2.309], [1.539, 2.177, 3.848], [0.0, 7.619, 3.848], [1.539, 6.531, 3.848], [0.0, 3.265, 3.848], [4.618, 2.177, 3.848], [3.079, 7.619, 3.848], [4.618, 6.531, 3.848], [3.079, 3.265, 3.848], [3.084, 4.363, 5.394], [1.549, 1.079, 5.368], [3.082, -0.01, 5.404], [1.537, 5.45, 5.408], [-0.007, 4.364, 5.378], [4.619, 1.08, 5.41], [0.002, 0.001, 5.39], [4.616, 5.457, 5.389], [1.547, 2.191, 6.866], [6.152, 3.246, 6.868], [4.632, 6.545, 6.93], [1.528, 6.547, 6.968], [-0.004, 7.644, 6.932], [4.618, 2.164, 6.968], [3.107, 3.258, 6.922], [3.067, 7.625, 6.971], [1.489, 1.18, 8.425], [1.582, 5.378, 8.436], [6.144, -0.002, 8.512], [0.109, 4.232, 8.443], [3.002, -0.009, 8.56], [4.572, 1.084, 8.559], [4.725, 5.412, 8.462], [3.138, 4.332, 8.472], [1.198, 2.464, 9.688], [4.846, 6.569, 9.88], [1.811, 5.708, 10.256], [4.286, 1.612, 10.362], [0.513, 7.559, 10.34], [3.027, 7.528, 10.529], [2.934, 3.454, 10.529], [5.061, 3.756, 11.151], [6.264, 1.743, 11.456], [6.047, 5.644, 11.607], [1.563, 0.095, 11.749], [3.754, 0.427, 12.264], [3.627, 4.678, 12.628], [2.052, 2.998, 12.66], [4.249, 6.902, 12.41], [1.388, 5.121, 13.227], [5.919, 3.534, 13.197], [6.054, 8.01, 13.209], [5.233, 1.417, 13.638], [2.086, 8.37, 13.97], [2.982, 1.737, 14.346], [3.019, 6.305, 14.375], [4.466, 4.414, 14.663], [5.284, 6.793, 15.044], [0.523, 4.921, 15.274], [0.594, 0.751, 15.268], [1.467, 2.834, 15.717], [4.539, 1.078, 15.922], [3.694, 3.114, 16.333], [3.724, 7.699, 16.359], [2.175, 6.002, 16.476], [1.506, 8.273, 17.014]]}}], "notes_on_the_results": {"notes": ["the search could add or remove atoms at the chemical potentials given, as if from a reservoir, and the interface energy includes what that gained; had the two crystals been their only source, with pure elements left over, the same cells would give 2.07 J/m², or less if those elements reacted in turn"]}, "run_times": ["structure search with the learned potential PET-MAD (150 atoms): 780 s on 16 vCPUs (AMD EPYC).", "r²SCAN relaxation in our DFT code (150 atoms): 76 s on 16 vCPUs (Intel Xeon).", "r²SCAN single point in our DFT code (150 atoms): 748 s on 16 vCPUs (Intel Xeon)."]}